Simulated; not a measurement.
{"formula": "Au2Zn2Bi", "space_group": "I4/mmm", "property": "electric field gradients and quadrupole couplings", "method": {"name": "r²SCAN", "program": "dft", "known_error": "These runs use's own PAW data, which differ from the ground state's."}, "notes": ["Spin–orbit coupling is left out, which can move the gradients at and beside Au and Bi. In our tests it moved some heavy elements' by next to nothing, and Bi's in Bi₂Se₃ by over half."], "caution": "Some of these results are doubtful; see the notes after them.", "structure": {"cell": {"a": 3.903, "c": 12.827}, "sites": [["Au", "4e", 0, 0, 0.3865], ["Zn", "4d", 0, 0.5, 0.25], ["Bi", "2a", 0, 0, 0]], "relaxed_in": "r²SCAN", "starting_structure": "a calculated one from the Alexandria database"}, "values": {"sites": {"Au": {"Vzz_1e21_V_per_m2": -17.8, "asymmetry": 0.0, "isotope": "197Au", "quadrupole_coupling_size_MHz": 235, "highest_NQR_line_MHz": 118}, "Zn": {"Vzz_1e21_V_per_m2": 0.44, "asymmetry": 0.0, "isotope": "67Zn", "quadrupole_coupling_size_MHz": 1.29, "highest_NQR_line_MHz": 0.387}, "Bi": {"Vzz_1e21_V_per_m2": -4.35, "asymmetry": 0.0, "Vzz_axis": "along c", "isotope": "209Bi", "quadrupole_coupling_size_MHz": 44.4, "highest_NQR_line_MHz": 7.4}}}, "ground_state": {"method": "r²SCAN", "program": "dft", "energy_above_hull_meV_per_atom": 82, "magnetic_order": "none"}, "notes_on_the_results": {"notes": ["The gradients are for atoms at rest. Vzz is the tensor's principal value of largest size. A coupling is the size of eQVzz/h, for the isotope's tabulated quadrupole moment Q (Stone, IAEA, INDC(NDS)-0833, 2021, and for Bi arXiv:2503.19488).", "At Bi, a coarser mesh of k-points changes the gradient by 17%.", "By Löwdin's projections in the DFT code, Bi's p orbital along the axis of Vzz holds 1.23 electrons, and the two across it 1.15 each on average. These counts move charge from anions to cations, so they compare only between sites with like neighbours, and to about 0.03 electron. In our tests an imbalance of under 0.2 electron followed the gradient poorly.", "The gradient at Au is less sure than the known error says. Those of linear gold(I) were 11 to 38% too small, and those of square-planar gold(III) up to 1.9 mm/s off, most of all where the measured one is near zero.", "At Au and Zn, a coarser mesh of k-points may change the gradient by up to a quarter, or by 0.04 × 10²¹ V/m² where it is small."]}, "run_times": {"this_property": ["r²SCAN single point with electric field gradients (5 atoms, 3,969 k-points): 25 s on 4 vCPUs (Intel Xeon).", "r²SCAN single point with electric field gradients on a coarser k-mesh as a check (5 atoms, 1,944 k-points): 24 s on 4 vCPUs (Intel Xeon).", "r²SCAN single point (5 atoms, 972 k-points): 15 s on 4 vCPUs (Intel Xeon).", "Together these used 4.3 vCPU-minutes."]}}